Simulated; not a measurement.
{"formula": "CdZn4Se4S", "space_group": "Imm2", "property": "point defect", "of": {"defect": "Se on S's site"}, "method": {"name": "HSE06 supercell at one k-point, with the atoms held where r²SCAN left them after a search in PBEsol, and corrected for its size", "program": "VASP 6.6.1, with our DFT code for the band gap and the permittivities, and pydefect 0.10.1 for the correction", "known_error": "This sort of defect wasn't checked systematically, but donors' levels deeper than 0.1 eV were 0.3 eV from measured ones on average, and anion vacancies' 0.5 eV."}, "notes": ["VASP then ran HSE06 on one of the defect's structures and on the perfect cell, with the atoms held. Those are the states that were stable in r²SCAN or might become so, and the hybrid hasn't tested any other charge. The valence-band top is the perfect cell's highest level, moved by r²SCAN's step from its k-point to the true top, and the gap of 2.3 eV is HSE06's by our DFT code.", "An electron that might trap itself beside it wasn't sought. Only the nearest neighbours are listed, so longer bonds may be left out.", "The remaining notes are on the crystal's structure and ground state.", "The gap in r²SCAN is typically 20 to 30% too narrow, by our tests."], "structure": {"cell": {"a": 4.03, "b": 20.11, "c": 5.722}, "sites": [["Cd", "2a", 0, 0, 0], ["Zn", "4d", 0, 0.203, 0.0213], ["Zn", "4d", 0, 0.4007, 0.0198], ["Se", "4d", 0, 0.105, 0.2758], ["Se", "4d", 0, 0.3016, 0.2743], ["S", "2b", 0, 0.5, 0.2309]], "relaxed_in": "r²SCAN", "starting_structure": "a calculated one from the Materials Project"}, "values": {"host_band_gap_eV": 2.3, "stable_charges": [0], "transition_levels": []}, "ground_state": {"method": "r²SCAN", "program": "our DFT code", "energy_above_hull_meV_per_atom": 13, "magnetic_order": "none"}, "notes_on_the_results": {"notes": ["Charges from +2 to −2 were calculated, in a supercell of 50 atoms whose images lie 9.9 Å apart. There, at one mean-value k-point, away from Γ, VASP relaxed 17 defect structures with PBEsol, and then, with r²SCAN, the best at each charge that the defect held. A relaxation stops, often at its first step in the second functional, once it is predicted to gain under 4 meV more in the first or 8 meV in the second, and that gain is counted. One that runs out of steps may have up to 50 meV left. The size correction (after Kumagai and Oba) uses a static permittivity of 9.5.", "The defect is neutral at every Fermi level, with no level found in the gap. No positive state was found to be stable in the gap. No negative state was found to be stable in the gap.", "Counting from the valence-band top, the study from r²SCAN's energies, in the same gap, has no level in the gap.", "At a charge of 0, it has 2 Zn at 2.43 Å and 2 Cd at 2.62 Å, where S had 2 Zn at 2.33 Å and 2 Cd at 2.54 Å."]}, "run_times": {"this_property": ["Our DFT code, r²SCAN single point (10 atoms, 40 k-points): 6 s on 4 vCPUs (AMD EPYC 9R45).", "Our DFT code, HSE06 single point (10 atoms, 48 k-points): 54 s on 16 vCPUs (Intel Xeon).", "Our DFT code, r²SCAN single point with band energies (10 atoms, 100 k-points, bands at 4 k-points): 33 s on 4 vCPUs (Intel Xeon Platinum 8259CL).", "Our DFT code, r²SCAN DFPT Γ-point phonons, permittivity and Born charges with their ground state (10 atoms, 60 k-points, 405-point k-mesh for the density and further k-points of its own for the field's response): 6.5 min on 4 vCPUs (Intel Xeon 6975P-C).", "pydefect, finite-size charge corrections, 15 runs: 2 to 3 s each on 4 vCPUs (AMD EPYC), summing to 34 s.", "Its runs, timed or not, include those on the perfect crystal, and the semilocal search for the defect's structures."]}}